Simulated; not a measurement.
{"formula": "C16H15BrN2O2", "space_group": "P2_1", "property": "relaxed structure and formation energy", "method": {"name": "r²SCAN+rVV10", "program": "dft", "known_error": "On molecular and organic crystals with hydrogen in our tests, none with a Hubbard U, it put 14 formation energies 0.1 eV per atom below their measured enthalpies, and made volumes 5% too small, on average. Its competing phases and elements may have used any of our builds. Put on one zero, their energies agreed within 0.13 meV per atom in nine of ten, but about one magnetic run in fifty ended in another state."}, "notes": ["The hull is built from a list of measured and predicted phases of these elements, in the same method. Most of those were relaxed by a learned potential and then loosely by DFT, which in a few left the potential's cell as it was.", "The formation energy leaves out zero-point energy, which matters with so much hydrogen.", "The cohesive energy is relative to free atoms, and not to free molecules.", "An organic compound can lie far above the hull and still keep, since its bonds change only over high barriers.", "The groups are judged by their atoms' distances, and leave out bonds to metals.", "A label such as C1 counts that element's sites, in the structure's order.", "The formation energy is relative to graphite, H₂ molecules, O₂ molecules, N₂ molecules and solid Br₂.", "Our list of phases has no other structure of this formula, so none was compared.", "In a crystal of molecules, the gap in r²SCAN+rVV10 was typically 35 to 45% narrower than by G₀W₀ in our tests."], "values": {"formation_energy_eV_per_atom": -0.071, "energy_above_hull_meV_per_atom": 285, "cohesive_energy_eV_per_atom": 4.94, "band_gap_eV": 2.4, "gap_is_direct": false, "least_direct_gap_eV": 2.44, "density_g_per_cm3": 1.7, "volume_Å3_per_atom": 9.4, "magnetic_order": "none", "covalent_groups_of_non_metals_per_formula_unit": {"C16H15BrN2O2": 1}, "dimensions_of_bonding": 0, "is_polar": true, "nearest_neighbours_Å": {"H–O": 1.01, "C–H": 1.08, "C–N": 1.29, "C–O": 1.33, "C–C": 1.38, "O–N": 1.39, "C–Br": 1.91}, "neighbours": {"C1": "3 H at 1.09 Å and 1 O at 1.43 Å", "C2, C3, C4, C8, C12, C13 and C14": "1 H at 1.08 to 1.09 Å and 2 C at 1.38 to 1.40 Å (C–C–C 119 to 122°)", "C5": "1 O at 1.33 Å and 2 C at 1.40 and 1.42 Å", "C6 and C9": "2 C at 1.40 to 1.49 Å and 1 N at 1.29 to 1.40 Å", "C7 and C10": "3 C at 1.40 to 1.47 Å", "C11": "1 H at 1.09 Å, 1 N at 1.29 Å and 1 C at 1.43 Å (N–C–C 122°)", "C15": "2 C at 1.38 and 1.41 Å (122° apart) and 1 Br at 1.91 Å", "C16": "3 H (2 at 1.09 and 1 at 1.10 Å) and 1 C at 1.49 Å", "H1, H2, H3, H4, H6, H7, H8, H9, H10, H11, H12, H13, H14 and H15": "1 C at 1.08 to 1.10 Å", "H5": "1 O at 1.01 Å, facing 1 N at 1.62 Å (O–H···N 151°)", "O1": "1 H at 1.01 Å and 1 C at 1.33 Å", "O2": "1 N at 1.39 Å and 1 C at 1.43 Å (N–O–C 108°)", "N1": "1 C at 1.29 Å and 1 O at 1.39 Å (C–N–O 113°)", "N2": "2 C at 1.29 and 1.40 Å (119° apart)", "Br": "1 C at 1.91 Å"}, "lowest_mixture_of_other_formulas": [{"formula": "C", "share_of_atoms": 0.417}, {"formula": "NH3·H2O", "space_group": "Pbca", "share_of_atoms": 0.194, "formation_energy_eV_per_atom": -0.675}, {"formula": "NH4Br", "space_group": "P-43m", "share_of_atoms": 0.167, "formation_energy_eV_per_atom": -0.6, "structure_is_from": "the Materials Project"}, {"formula": "CH4", "space_group": "I-43m", "share_of_atoms": 0.139, "formation_energy_eV_per_atom": -0.258, "structure_is_from": "the Materials Project"}, {"formula": "H2O", "space_group": "R-3", "share_of_atoms": 0.083, "formation_energy_eV_per_atom": -1.067, "structure_is_from": "the Materials Project"}], "energy_above_that_mixture_meV_per_atom": 285}, "structure": {"cell": {"a": 10.739, "b": 3.835, "c": 16.462, "beta": 92.99}, "sites": [["C", "2a", 0.1191, 0, 0.2733], ["C", "2a", 0.1124, 0.9362, 0.8992], ["C", "2a", 0.1317, 0.8862, 0.9819], ["C", "2a", 0.1478, 0.1836, 0.5128], ["C", "2a", 0.159, 0.0939, 0.595], ["C", "2a", 0.2082, 0.864, 0.8471], ["C", "2a", 0.2442, 0.7496, 0.0154], ["C", "2a", 0.2455, 0.3493, 0.4774], ["C", "2a", 0.2652, 0.7098, 0.1039], ["C", "2a", 0.2707, 0.1683, 0.6423], ["C", "2a", 0.2813, 0.0777, 0.7269], ["C", "2a", 0.3195, 0.7194, 0.8793], ["C", "2a", 0.3368, 0.6607, 0.9623], ["C", "2a", 0.3565, 0.427, 0.5218], ["C", "2a", 0.3672, 0.3359, 0.6027], ["C", "2a", 0.3777, 0.5208, 0.138], ["H", "2a", 0.0268, 0.9063, 0.2525], ["H", "2a", 0.0249, 0.0428, 0.8743], ["H", "2a", 0.0594, 0.9545, 0.0224], ["H", "2a", 0.0619, 0.1254, 0.4781], ["H", "2a", 0.0887, 0.9064, 0.6886], ["H", "2a", 0.1254, 0.2814, 0.2644], ["H", "2a", 0.1368, 0.9338, 0.3372], ["H", "2a", 0.2364, 0.423, 0.4138], ["H", "2a", 0.37, 0.1334, 0.7597], ["H", "2a", 0.3632, 0.4259, 0.1991], ["H", "2a", 0.3919, 0.6508, 0.8387], ["H", "2a", 0.4002, 0.3029, 0.099], ["H", "2a", 0.4239, 0.5458, 0.9855], ["H", "2a", 0.4316, 0.5596, 0.4932], ["H", "2a", 0.4586, 0.6953, 0.1416], ["O", "2a", 0.0635, 0.9381, 0.6289], ["O", "2a", 0.2139, 0.827, 0.2307], ["N", "2a", 0.1853, 0.862, 0.1476], ["N", "2a", 0.1898, 0.9439, 0.7644], ["Br", "2a", 0.4804, 0.9484, 0.3381]], "relaxed_in": "r²SCAN+rVV10", "before_relaxation": {"source": "a measured one from the Crystallography Open Database", "space_group": "P2_1", "cell": {"a": 10.931, "b": 3.955, "c": 16.521, "beta": 92.74}, "sites": [["C", "2a", 0.1181, 0, 0.2723], ["C", "2a", 0.1188, 0.949, 0.8996], ["C", "2a", 0.1362, 0.899, 0.9818], ["C", "2a", 0.1516, 0.1979, 0.513], ["C", "2a", 0.1624, 0.1101, 0.5941], ["C", "2a", 0.2116, 0.8785, 0.8479], ["C", "2a", 0.2453, 0.7617, 0.0146], ["C", "2a", 0.2458, 0.3659, 0.4784], ["C", "2a", 0.265, 0.7178, 0.1036], ["C", "2a", 0.2696, 0.182, 0.642], ["C", "2a", 0.2805, 0.0915, 0.7269], ["C", "2a", 0.319, 0.7324, 0.8787], ["C", "2a", 0.3355, 0.6749, 0.9615], ["C", "2a", 0.3537, 0.443, 0.5228], ["C", "2a", 0.3638, 0.3522, 0.6027], ["C", "2a", 0.3762, 0.5399, 0.1366], ["H", "2a", 0.0371, 0.9115, 0.2554], ["H", "2a", 0.0425, 0.0335, 0.8781], ["H", "2a", 0.073, 0.9585, 0.0167], ["H", "2a", 0.0794, 0.1423, 0.4814], ["H", "2a", 0.0855, 0.8978, 0.675], ["H", "2a", 0.1219, 0.2415, 0.2594], ["H", "2a", 0.1324, 0.9681, 0.3308], ["H", "2a", 0.2372, 0.4307, 0.4231], ["H", "2a", 0.3556, 0.1352, 0.7564], ["H", "2a", 0.3635, 0.4673, 0.1923], ["H", "2a", 0.3814, 0.6716, 0.8433], ["H", "2a", 0.3919, 0.3417, 0.1031], ["H", "2a", 0.4095, 0.5747, 0.9822], ["H", "2a", 0.4188, 0.5571, 0.4981], ["H", "2a", 0.4466, 0.6933, 0.1363], ["O", "2a", 0.0669, 0.9484, 0.6266], ["O", "2a", 0.2111, 0.8213, 0.2298], ["N", "2a", 0.1824, 0.8601, 0.1462], ["N", "2a", 0.1922, 0.954, 0.764], ["Br", "2a", 0.4877, 0.966, 0.3383]]}}, "measured": ["Measured at 173 K: a = 10.931 Å, b = 3.955 Å, c = 16.521 Å and β = 92.74° (Ma et al., Zeitschrift für Kristallographie - New Crystal Structures, 2019; COD 8105001). The relaxed volume is 5.1% smaller. In the measured cell, the relaxed fractional coordinates put every atom but H within 0.09 Å of its measured place, and every H within 0.24 Å. A measured place of H is often rough, above all where it was found with X-rays, which hardly see H and put it too near the atom that it is bonded to."], "notes_on_the_results": {"notes": ["DFT reaches this structure both by itself and after a learned potential has taken the relaxation's first steps. No distortion of lower symmetry was looked for, except any that an order of spins or orbitals brings, so the crystal may be unstable against one.", "Its volume ends 5% smaller than in the measured structure from which it began. The calculation leaves out thermal and zero-point expansion.", "The strongest bonds, judged by their lengths, form separate C₁₆H₁₅O₂N₂Br groups, and the shortest contact between those is H–O at 2.38 Å. Between atoms other than H it is C–O at 3.10 Å.", "No moments survive from a start with parallel spins.", "The band gap is indirect, from Γ to the zone-boundary point k = (0, 0.5, 0). The least direct gap lies at a point near k = (0.29, 0, −0.01). Here k is in the reciprocal axes of the conventional cell."]}, "run_times": {"relaxation_and_ground_state": ["The learned potential PET-MAD, first guess at the structure, which DFT may not use (72 atoms): 64 s on 4 vCPUs (AMD EPYC).", "r²SCAN+rVV10 single point, 2 runs (72 atoms, spin-polarised): 16 s (16 k-points) and 33 s (12 k-points) on 16 vCPUs.", "r²SCAN+rVV10 relaxation, 4 runs (72 atoms): from 11 s (16 k-points, 2 steps) to 75 s (12 k-points, 13 steps) on 16 vCPUs, summing to 2.6 min.", "r²SCAN+rVV10 single point with band energies, 2 runs (72 atoms, 16 k-points): 20 s (bands at 53 k-points) and 41 s (bands at 29 k-points) on 16 vCPUs.", "Together these used 76 vCPU-minutes."]}}